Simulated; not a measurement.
{"formula": "C12H16AgBF4N4O2", "space_group": "P-4", "property": "surface energy and band edges", "of": {"face": "(1 0 1)", "terminations": ["H, with H (out of AgCH3) at 0.21 Å, H (out of HN) at 0.79 Å, C (out of CHO) at 0.90 Å, CH2 at 1.06 Å, HF at 1.46 Å, C at 1.81 Å, O (out of CO) at 2.05 Å, CN (out of CHN) at 2.31 Å, F at 2.45 Å, B at 2.64 Å, HF (out of H2F) at 2.94 Å and C at 3.11 Å beneath it as cut", "H (out of H2F), with H at 0.34 Å, H (out of CHN) at 0.55 Å, H at 0.74 Å, C (out of CO) at 0.84 Å, C at 1.22 Å, C2H at 1.69 Å, HO (out of CHO) at 1.98 Å, N (out of HN) at 2.12 Å, AgCH2 (out of AgCH3) at 2.67 Å and N at 3.31 Å beneath it as cut"]}, "method": {"name": "r²SCAN+rVV10 on a slab", "program": "dft"}, "notes": ["The cut isn't flat, but goes round some atoms.", "The cut breaks 1.1 Ag–N (2.24 Å) bonds per nm², for the two new faces together.", "The slab's two sides differ, so its energy and stress are their means, and any pair of numbers is in the order of the terminations.", "The slab is bare and stoichiometric. A learned potential (PET-OMat) chose its cut.", "The remaining notes are on the crystal's structure and ground state.", "r²SCAN+rVV10 puts Cu's and Ag's filled d levels too high, so such a compound's gap is typically 0.6 to 1.1 eV too narrow, and can close."], "caution": "Some of these results are doubtful; see the notes after them.", "structure": {"cell": {"a": 8.59, "c": 5.483}, "sites": [["Ag", "1a", 0, 0, 0], ["B", "1c", 0.5, 0.5, 0], ["C", "4h", 0.0979, 0.4077, 0.2218], ["C", "4h", 0.156, 0.2407, 0.5767], ["C", "4h", 0.2219, 0.3311, 0.3795], ["O", "2g", 0, 0.5, 0.3713], ["N", "4h", 0.1022, 0.1702, 0.7341], ["H", "4h", 0.0283, 0.3199, 0.1266], ["H", "4h", 0.1576, 0.4794, 0.0858], ["H", "4h", 0.2985, 0.4187, 0.4598], ["H", "4h", 0.2938, 0.2546, 0.2664], ["F", "4h", 0.3936, 0.4198, 0.8524]], "relaxed_in": "r²SCAN+rVV10", "starting_structure": "a measured one from the Crystallography Open Database", "slab": {"atoms": 200, "thickness_A": 23.1, "surface_cell": {"a": 8.59, "b": 10.19, "gamma": 90.0}}}, "values": {"mean_surface_energy_J_per_m2": null, "ionisation_energy_eV": null, "electron_affinity_eV": null}, "ground_state": {"method": "r²SCAN+rVV10", "program": "dft", "energy_above_hull_meV_per_atom": 293, "magnetic_order": "none"}, "notes_on_the_results": {"notes": ["As cut, the slab has an electric field inside, from a polar cut or from charge that passes between its sides, and it wasn't relaxed. Another termination of this face needn't have one. Such a field tilts a slab's levels, and makes its energy depend on its thickness. So its figures are unreliable, and none is given as a value.", "The remaining notes are on the crystal's structure and ground state.", "Its volume ends 12% smaller than in the measured structure from which it began. The calculation leaves out thermal and zero-point expansion."], "on_the_method": {"known_error": "None applies, since it gives no value."}}, "run_times": {"this_property": ["The learned potential PET-OMat, first guess at the structure, which DFT may not use (40 atoms): 15 s on 4 vCPUs (AMD EPYC).", "The learned potential PET-OMat, screening and relaxations of candidate slabs, 6 runs: from 2.7 min (at most 128 atoms, 1 face) to 12 min (at most 128 atoms, 7 faces) on 16 vCPUs, summing to 40 min.", "r²SCAN+rVV10 relaxation in a fixed cell, 6 runs (cell with vacuum): from 32 s (80 atoms, 4 k-points, 10 steps) to 91 s (80 atoms, 6 k-points, 19 steps) on 16 vCPUs (AMD EPYC), summing to 6.6 min.", "r²SCAN+rVV10 single point, 23 runs: from 6 s (40 atoms, 36 k-points) to 7.0 min (200 atoms, 42 k-points, cell with vacuum) on 16 vCPUs (AMD EPYC), summing to 28 min.", "r²SCAN+rVV10 single point, 2 runs (40 atoms): 32 s (32 k-points) and 41 s (24 k-points) on 4 vCPUs (Intel Xeon).", "r²SCAN+rVV10 single point with band energies, 3 runs (cell with vacuum): from 36 s (120 atoms, 9 k-points, bands at 11 k-points) to 1.7 min (200 atoms, 4 k-points, bands at 14 k-points) on 16 vCPUs (AMD EPYC), summing to 3.4 min.", "r²SCAN+rVV10 single point with band energies (40 atoms, 16 k-points, bands at 1 k-point): 22 s on 4 vCPUs (Intel Xeon).", "HSE06 single point with band energies (40 atoms, 16 k-points, bands at 1 k-point): 32 s on 16 vCPUs (AMD EPYC).", "HSE06 single point, 3 runs (cell with vacuum): from 34 s (80 atoms, 3 k-points) to 2.4 min (120 atoms, 4 k-points) on 16 vCPUs (AMD EPYC), summing to 3.6 min.", "Together these used 22 vCPU-hours.", "These runs were for 6 cuts of its faces together."]}}